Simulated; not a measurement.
{"material": "amorphous Hf₆₇Sr₂₄Zr₉ oxide", "family": "amorphous high-κ oxides", "design": {"base": "Hf", "second": "Zr", "second_percent": 9, "third": "Sr", "third_percent": 24, "fourth": null, "fourth_percent": 0, "nitrogen": 0}, "nominal_atomic_percent": {"Hf": 24.28, "O": 63.77, "Sr": 8.7, "Zr": 3.26}, "method": "One cell of this glass, which learned potentials quenched from the melt and DFT then relaxed. One cell's values scatter about the glass's. Springs kept the hot anions from pairing. So fast a quench leaves more disorder than a real glass has, and the composition may really crystallise or unmix. VASP then calculated the cells in r²SCAN+rVV10 at one k-point, without spin. A cell counts as relaxed if no force is over 0.15 eV/Å. A learned potential proposes how the ions follow a strain or a field, and directions in which it slides are pinned. That can leave one cell's modulus a fifth too high. The moduli are Voigt's averages, an upper bound. Neighbours are counted within 1.32 times the cation's usual distance to its three nearest anions, and their means are over the cations. The mean bond length averages each kind of bond's median. The formation energy is from the elements' crystals and molecules, whose runs had their own cutoff and k-meshes, with no correction. The electrons' responses are plain r²SCAN's. The spectrum is of independent electrons on a finer mesh, with the empty bands raised by HSE06's shift. Tauc's line is fitted where α is 30,000 to 200,000 per cm, and no gap is given where it ends well below the cells' lowest transitions. The index is at 633 nm, from ε∞ in a finite field, with that spectrum's dispersion.", "check_against_measurements": {"summary": "Against measurements on dense films and bulk glasses of oxides and oxynitrides, this method's mean error, and its root-mean-square error in a change, were: density 1% low and 5% (45 cases); Young's modulus 18% low and 21% (29 cases); index 1% high and 3% (34 cases); dielectric constant κ 3% low and 37% (76 cases); Tauc gap 13% low and 23% (31 cases, and 1 with no value). Over amorphous materials of all sorts, they were 1% high and 2% for 50 bond lengths, and 1% high and 13% for 53 coordination numbers. No formation energy or thermal conductivity was compared.", "properties": {"density": {"bar": "met", "least_change_taken_as_resolved": "12%"}, "Young's modulus": {"bar": "missed, with an error in a change of 21% (23% among films), against a bar of 11% and 64% for predicting no change", "least_change_taken_as_resolved": "26%"}, "refractive index": {"bar": "missed, with an error in a change of 4.1% among films, against a bar of 3.5% and 19% for predicting no change", "least_change_taken_as_resolved": "7%"}, "dielectric constant κ": {"bar": "missed, with an error in a change of 37% (45% among films), against a bar of 15% and 90% for predicting no change", "least_change_taken_as_resolved": "57%"}, "Tauc gap": {"bar": "missed, with an error in a change of 23%, against a bar of 9% and 39% for predicting no change", "least_change_taken_as_resolved": "26%"}, "mean bond length": {"bar": "missed, with an error in a change of 2.7% among films, against a bar of 2% and 22% for predicting no change", "least_change_taken_as_resolved": "4%"}, "mean coordination number": {"bar": "missed, with an error in a change of 13% (15% among films), against a bar of 10% and 69% for predicting no change", "least_change_taken_as_resolved": "17%"}}}, "atoms_in_the_cell": {"Hf": 24, "O": 63, "Sr": 9, "Zr": 3}, "density_g_per_cm3": 7.804, "youngs_modulus_gpa": 127.018, "mean_coordination": 6.444, "mean_bond_length_angstrom": 2.237, "formation_energy_ev_per_atom": -3.671, "static_dielectric_constant": 16.839, "refractive_index": 2.003, "tauc_gap_ev": 5.592, "bulk_modulus_gpa": 109.164, "shear_modulus_gpa": 48.626, "electronic_dielectric_constant": 3.898, "hse06_gap_between_levels_at_gamma_ev": 5.352, "failures": [], "structure_from_the_learned_potential": {"cubic_cell_side_angstrom": 11.093, "positions_angstrom": {"Hf": [[2.639, 9.799, 3.907], [1.274, 3.656, 8.917], [8.821, 9.942, 8.523], [8.613, 6.132, 4.821], [6.033, 6.715, 10.665], [3.237, 5.253, 5.35], [0.635, 6.165, 0.036], [2.435, 1.905, 5.685], [6.978, 5.191, 2.093], [8.508, 2.45, 7.741], [6.562, 3.111, 5.438], [5.866, 11.015, 6.035], [7.442, 0.076, 2.899], [3.033, 9.621, 7.017], [2.485, 1.583, 0.057], [10.972, 8.078, 3.023], [8.952, 2.852, 3.44], [5.908, 5.833, 7.098], [10.592, 0.296, 2.376], [3.308, 7.135, 1.9], [8.662, 8.614, 0.363], [4.335, 2.141, 3.17], [3.056, 7.032, 9.046], [4.147, 4.216, 0.512]], "O": [[3.554, 6.516, 3.875], [6.98, 4.099, 7.29], [1.995, 8.74, 5.523], [1.981, 0.206, 6.632], [7.836, 6.678, 0.475], [4.971, 8.498, 10.684], [5.975, 11.064, 10.322], [2.232, 7.532, 10.991], [5.125, 4.511, 5.626], [2.932, 2.592, 1.759], [4.223, 5.797, 10.147], [4.306, 9.826, 5.308], [10.977, 4.406, 10.509], [9.93, 9.32, 1.864], [0.568, 2.317, 5.3], [10.664, 2.34, 2.471], [5.47, 0.673, 2.152], [10.306, 7.419, 10.577], [6.787, 1.578, 6.919], [3.272, 10.844, 11.072], [8.831, 2.85, 5.682], [8.17, 2.916, 9.597], [6.679, 6.338, 8.829], [4.568, 10.975, 7.734], [4.107, 9.167, 2.466], [10.084, 7.552, 4.666], [6.191, 4.679, 0.156], [7.409, 4.475, 4.12], [7.819, 6.782, 3.09], [0.831, 0.558, 0.9], [6.999, 1.955, 3.739], [5.251, 6.578, 1.656], [6.908, 10.188, 4.553], [1.431, 5.836, 8.893], [4.428, 8.331, 8.038], [9.991, 4.568, 4.092], [8.3, 3.733, 1.734], [7.055, 9.55, 1.57], [9.626, 10.086, 10.349], [7.017, 9.983, 7.431], [9.568, 5.649, 6.637], [8.701, 0.809, 1.455], [5.261, 3.768, 2.335], [0.049, 6.4, 1.954], [1.821, 8.305, 2.684], [2.564, 5.364, 1.358], [2.587, 3.114, 7.346], [1.154, 1.733, 9.615], [10.463, 3.388, 7.928], [1.898, 8.646, 8.386], [9.224, 0.614, 3.924], [2.547, 3.676, 10.399], [6.941, 6.851, 5.798], [1.24, 5.229, 5.63], [4.852, 1.747, 5.286], [9.331, 0.693, 7.969], [0.538, 10.216, 3.703], [3.04, 3.455, 4.354], [10.076, 9.154, 7.381], [7.502, 8.714, 9.74], [3.806, 6.03, 7.198], [2.868, 0.737, 3.868], [4.528, 2.363, 10.758]], "Sr": [[0.343, 7.335, 6.812], [1.105, 4.107, 2.871], [6.822, 2.199, 0.36], [10.105, 2.076, 10.86], [10.638, 11.068, 5.885], [4.79, 2.289, 8.392], [0.964, 9.655, 10.43], [8.901, 5.387, 9.325], [5.893, 8.08, 3.869]], "Zr": [[5.716, 9.622, 8.977], [10.69, 4.056, 5.967], [4.994, 10.197, 0.846]]}}, "structure_relaxed_by_dft": {"cubic_cell_side_angstrom": 11.058, "positions_angstrom": {"Hf": [[2.634, 9.763, 3.893], [1.264, 3.639, 8.884], [8.778, 9.898, 8.513], [8.588, 6.125, 4.817], [6.018, 6.698, 10.635], [3.225, 5.245, 5.323], [0.649, 6.145, 0.047], [2.422, 1.897, 5.641], [6.975, 5.178, 2.079], [8.473, 2.453, 7.716], [6.536, 3.109, 5.417], [5.844, 10.983, 6.016], [7.417, 0.074, 2.892], [3.021, 9.583, 6.983], [2.483, 1.576, 0.044], [10.936, 8.068, 3.044], [8.927, 2.841, 3.434], [5.875, 5.828, 7.073], [10.563, 0.292, 2.372], [3.295, 7.134, 1.863], [8.634, 8.58, 0.381], [4.325, 2.139, 3.15], [3.059, 7.016, 9.02], [4.134, 4.201, 0.522]], "O": [[3.548, 6.503, 3.846], [6.96, 4.096, 7.262], [1.988, 8.679, 5.506], [1.97, 0.193, 6.579], [7.817, 6.636, 0.487], [4.92, 8.465, 10.635], [5.992, 11.027, 10.284], [2.222, 7.528, 10.97], [5.106, 4.504, 5.606], [2.921, 2.604, 1.744], [4.204, 5.785, 10.139], [4.294, 9.79, 5.276], [10.978, 4.369, 10.498], [9.88, 9.295, 1.884], [0.55, 2.306, 5.256], [10.636, 2.335, 2.453], [5.461, 0.67, 2.144], [10.264, 7.394, 10.547], [6.756, 1.574, 6.9], [3.273, 10.804, 10.992], [8.794, 2.845, 5.663], [8.149, 2.927, 9.573], [6.654, 6.308, 8.8], [4.543, 10.938, 7.709], [4.09, 9.143, 2.44], [10.058, 7.539, 4.694], [6.178, 4.66, 0.15], [7.391, 4.471, 4.103], [7.821, 6.78, 3.075], [0.851, 0.548, 0.909], [6.97, 1.954, 3.72], [5.24, 6.556, 1.651], [6.902, 10.154, 4.548], [1.432, 5.81, 8.881], [4.43, 8.281, 7.976], [9.957, 4.566, 4.082], [8.294, 3.72, 1.719], [7.016, 9.501, 1.573], [9.573, 10.065, 10.344], [6.995, 9.94, 7.401], [9.522, 5.62, 6.635], [8.676, 0.789, 1.448], [5.254, 3.763, 2.332], [0.041, 6.399, 1.959], [1.819, 8.277, 2.677], [2.527, 5.353, 1.32], [2.57, 3.097, 7.302], [1.134, 1.715, 9.577], [10.431, 3.369, 7.907], [1.901, 8.622, 8.369], [9.198, 0.629, 3.916], [2.591, 3.628, 10.315], [6.908, 6.844, 5.772], [1.23, 5.218, 5.608], [4.829, 1.736, 5.26], [9.272, 0.683, 7.953], [0.534, 10.172, 3.705], [3.028, 3.453, 4.326], [10.069, 9.126, 7.397], [7.463, 8.655, 9.727], [3.769, 6.0, 7.185], [2.859, 0.736, 3.833], [4.54, 2.338, 10.754]], "Sr": [[0.342, 7.3, 6.817], [1.092, 4.109, 2.861], [6.813, 2.196, 0.357], [10.069, 2.078, 10.841], [10.589, 11.024, 5.88], [4.75, 2.312, 8.384], [0.944, 9.633, 10.385], [8.872, 5.371, 9.314], [5.884, 8.061, 3.826]], "Zr": [[5.691, 9.588, 8.94], [10.658, 4.039, 5.946], [4.982, 10.171, 0.833]]}}, "run_times": ["melt and quench on the learned potential PET-MAD-S 1.6 (with VASP's single points, to correct its pressure), 6 runs (99 to 102 atoms): 5,994 to 8,100 s each on 4 vCPUs (AMD EPYC).", "r²SCAN+rVV10 relaxation in VASP, 6 runs (99 to 102 atoms): 289 to 585 s each on 16 vCPUs (AMD EPYC, Intel Xeon).", "r²SCAN response to a field in VASP, 4 runs (99 to 102 atoms): 1,212 to 2,499 s each on 16 vCPUs (AMD EPYC, Intel Xeon).", "r²SCAN+rVV10 force constants in VASP, 4 runs (99 to 102 atoms): 698 to 1,537 s each on 16 vCPUs (AMD EPYC, Intel Xeon).", "r²SCAN+rVV10 elastic constants in VASP, 6 runs (99 to 102 atoms): 827 to 1,482 s each on 16 vCPUs (AMD EPYC, Intel Xeon).", "HSE06 levels in VASP, 4 runs (99 to 102 atoms): 241 to 403 s each on 16 vCPUs (AMD EPYC, Intel Xeon).", "r²SCAN optical spectrum in VASP, 4 runs (99 to 102 atoms): 525 to 1,126 s each on 16 vCPUs (AMD EPYC, Intel Xeon)."]}